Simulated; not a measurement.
{"material": "amorphous InGaZnO₄", "defect": "C in place of O", "method": "These results are calculated by density functional theory, in the hybrid HSE06 unless a key names another functional. The film is modelled by 6 periodic cells, with no surface, which were chosen from 8 for a low energy and a wide gap. First the learned potential PET-MAD-S 1.6 quenched them from the melt at about 60 K/ps, with springs to keep hot anions from pairing. r²SCAN then aged each by keeping whichever of over 100 local disturbances lowered it, and r²SCAN+rVV10 relaxed it to zero stress. Plain r²SCAN then relaxed its atoms once more. Each site is a random O atom of a cell. The film only relaxes about the defect, and isn't melted or annealed with it, so an impurity that was there during growth may be bonded otherwise. Our plane-wave PAW DFT code relaxed each charge at fixed volume and spin, first in r²SCAN (500 eV) from distorted starts and from the neighbouring charges' structures, and then in HSE06 (450 eV) from the best of those, at the k-point (¼, ¼, ¼), with Γ too for the band edges. Spin–orbit coupling and zero-point motion are left out. Charged cells have Kumagai and Oba's correction, and vertical levels that of Gake et al., both in our own code, with the film's dielectric constants from perturbation theory in r²SCAN, at Γ in one to three of its cells.", "known_error": "In our tests, mostly on vacancies, H and main-group guests in oxides and nitrides, a site's thermodynamic level in HSE06 moved by 0.05 eV in VASP at the same structures (root mean square), by 0.2 in a cell four times as large, and by 0.2 with 60% more starts, which moved a mean of six sites by 0.1. Most hardly moved, and a few by 1 eV or more. Those starts moved HSE06's vertical levels by 0.4 eV, and formation energies in both HSE06 and r²SCAN by 0.2, apart from two sites in Si₃N₄. Where we compared them, HSE06's gaps of such cells lay from about 1.5 eV under measured ones (SiO₂ and AlN) to about 1 over (Nb₂O₅), so whether a level near an edge is in a real film's gap isn't settled.", "check_against_measurements": "In HSE06, eleven vertical levels in amorphous oxides were 0.9 eV from measured absorption, photoemission and detrapping energies (root mean square), which misses our bar of 0.6, though an absorption also has the attraction that these leave out. The error in a change was 1.2 eV, against 2.1 for predicting none. HSE06's thermodynamic levels in two silicate glasses failed against redox potentials in melts: under 80% of pairs were in order, and changes were worse than predicting none. A melt compensates each charge and these cells don't, and the errors follow the defect's charge, by about 1 eV for each unit.", "definitions": "A level is the Fermi level at which two relaxed charges are equal in energy, whatever barrier lies between them. A vertical level keeps the atoms of its first charge, and has no attraction between electron and hole. Each method's edges are its own highest filled and lowest empty levels of the same cell with nothing added. They can be tail states, and they and the film's own traps can lie on the miscoordinated atoms that a fast quench leaves. U is the level at which a charge gains an electron less that at which it loses one. It is given only at sites where every carrier is on or beside the defect, so its mean needn't be the difference of the mean levels. A carrier counts as spread if under about half of it lies in a sphere of 15 atoms' volume. So small a cell can't hold a shallow, hydrogen-like state. A state with no unpaired electron is spin-restricted. Each method has its own state of each charge, which is the lowest that it found, except that one with a spread carrier has to be 0.7 eV lower to count, and one with a carrier trapped elsewhere 0.5 eV. Charges that weren't tried can be lower, as the film itself can trap further carriers. A bond is any contact within 0.45 Å of the covalent radii's sum that no third atom bridges at over 80°. Formation energies have the Fermi level at the method's own valence edge, and exchange atoms with graphite and O₂ molecules. They leave out what the glass itself gained, where undoing the defect shows a gain. An atom's spin or share is that in its Voronoi cell.", "charges_tried": ["+2", "+1", "0", "−1", "−2"], "site": "2 of 6", "place_angstrom": [5.66, 10.69, 1.51], "bonds_of_the_O_that_was_there_in_r2scan": "Ga at 1.81, Ga at 1.84, Zn at 1.97 Å", "the_host_cells_atoms_by_number_of_bonds_in_r2scan": {"Ga": {"4": 6, "5": 8, "6": 1}, "In": {"5": 10, "6": 5}, "O": {"3": 24, "4": 36}, "Zn": {"4": 9, "5": 6}}, "structure_before_relaxing_made_from_the_r2scan_host": {"lattice_angstrom": [[10.762, 0.066, 0.097], [0.063, 10.805, 0.177], [0.095, 0.18, 10.939]], "positions_angstrom": {"Ga1": [2.59, 1.94, 9.95], "Ga2": [9.46, 5.18, 1.3], "Ga3": [8.39, 5.13, 3.94], "Ga4": [1.26, 4.55, 8.1], "Ga5": [6.29, 9.72, 11.12], "Ga6": [4.01, 0.73, 1.12], "Ga7": [6.74, 2.55, 2.58], "Ga8": [10.68, 6.8, 5.81], "Ga9": [8.2, 8.57, 4.91], "Ga10": [0.87, 7.82, 10.65], "Ga11": [3.27, 10.95, 4.59], "Ga12": [10.82, 9.31, 8.26], "Ga13": [5.03, 8.96, 6.16], "Ga14": [10.84, 10.17, 5.41], "Ga15": [7.65, 3.0, 7.92], "In16": [9.28, 6.02, 9.02], "In17": [0.11, 2.49, 3.29], "In18": [4.53, 4.32, 8.61], "In19": [1.58, 4.73, 0.12], "In20": [3.79, 6.86, 1.08], "In21": [5.02, 1.25, 7.4], "In22": [2.47, 7.81, 7.76], "In23": [6.45, 4.66, 0.59], "In24": [7.12, 6.26, 6.6], "In25": [5.58, 7.35, 9.18], "In26": [9.94, 1.98, 0.24], "In27": [10.5, 1.49, 8.12], "In28": [7.66, 9.73, 8.04], "In29": [9.11, 10.71, 2.88], "In30": [1.54, -0.77, 1.87], "O31": [0.79, 1.58, 9.8], "O32": [6.65, 2.2, 6.33], "O33": [8.01, 4.81, 7.81], "O34": [10.56, 5.55, 7.14], "O35": [3.7, 5.92, 4.23], "O36": [1.93, 3.27, 3.97], "O37": [2.5, 5.78, 7.56], "O38": [8.74, 2.41, 9.47], "O39": [5.19, 3.3, 3.35], "O40": [0.21, 6.23, 1.0], "O41": [3.24, 0.99, 2.78], "O42": [0.17, 4.73, 9.59], "O43": [0.91, 6.65, 4.17], "O44": [9.47, 10.35, 9.03], "O45": [1.7, 10.01, 4.28], "O46": [2.45, 6.85, 10.43], "O47": [6.78, 5.02, 4.88], "O48": [5.78, 6.3, 1.88], "O49": [5.98, 2.78, 8.81], "O50": [10.55, 3.63, 1.44], "O51": [3.52, 1.16, 5.84], "O52": [9.92, 0.97, 4.46], "O53": [4.34, 8.73, 8.19], "O54": [4.11, 3.74, 6.53], "O55": [4.89, 8.53, 10.82], "O56": [5.25, 6.01, 7.52], "O57": [10.02, 9.07, 4.0], "O58": [6.51, 7.97, 5.59], "O59": [0.98, 3.03, 7.03], "O60": [4.65, 9.75, 4.46], "O61": [8.87, 6.41, 2.65], "O62": [7.66, 8.47, 0.38], "O63": [3.41, 2.37, 0.53], "O64": [7.3, 1.08, 3.52], "O65": [8.87, 6.82, 5.34], "O66": [8.54, 0.46, 0.73], "O67": [9.07, 2.29, 6.86], "O68": [7.85, 4.05, 2.41], "O69": [2.81, 10.54, 0.41], "O70": [7.53, 7.61, 8.38], "O71": [9.84, 4.11, 4.41], "O72": [6.04, 10.35, 6.89], "O73": [6.3, 2.59, 0.79], "O74": [10.92, 0.94, 1.97], "O75": [0.5, 8.24, 6.59], "O76": [1.64, 9.1, 9.21], "O77": [10.29, 7.79, 9.43], "O78": [2.63, 3.78, 9.35], "O79": [3.59, 0.92, 8.82], "O80": [8.37, 5.52, 10.86], "O81": [0.57, 10.71, 7.01], "O82": [2.87, 4.91, 1.76], "O83": [3.44, 7.96, 5.93], "O84": [5.09, 5.59, 10.27], "O85": [6.61, 10.75, 9.64], "O86": [8.71, 9.92, 6.14], "O87": [10.83, 8.96, 1.07], "O88": [7.55, 9.1, 3.23], "O89": [2.63, 8.15, 2.28], "Zn90": [9.31, 9.74, 10.92], "Zn91": [3.38, 3.04, 2.48], "Zn92": [2.5, 2.79, 5.85], "Zn93": [7.36, 7.53, 2.01], "Zn94": [2.01, 5.19, 3.55], "Zn95": [7.1, 1.61, 10.35], "Zn96": [2.75, 7.88, 4.16], "Zn97": [6.07, 10.35, 3.41], "Zn98": [5.56, 3.35, 5.28], "Zn99": [5.35, 5.39, 3.52], "Zn100": [10.04, 3.86, 6.28], "Zn101": [10.63, 7.55, 2.73], "Zn102": [8.13, 1.13, 5.47], "Zn103": [3.49, 9.87, 9.66], "Zn104": [3.84, 5.79, 6.11], "C105": [5.66, 10.69, 1.51]}}, "gap_in_hse06_ev": 2.61, "gap_in_r2scan_ev": 1.39, "levels": [{"charges": "+2/+1", "above_valence_edge_in_hse06_ev": 2.32, "below_conduction_edge_in_hse06_ev": 0.3, "above_valence_edge_in_r2scan_ev": 1.39}, {"charges": "+1/0", "above_valence_edge_in_hse06_ev": 2.74, "below_conduction_edge_in_hse06_ev": -0.12, "above_valence_edge_in_r2scan_ev": 1.85, "notes_on_hse06": ["Here it lies above the conduction edge, so charge 0 is at best metastable."]}, {"charges": "0/−1", "above_valence_edge_in_hse06_ev": 2.72, "below_conduction_edge_in_hse06_ev": -0.11, "above_valence_edge_in_r2scan_ev": 1.61, "notes_on_hse06": ["Here it lies above the conduction edge, so charge −1 is at best metastable."]}, {"charges": "−1/−2", "above_valence_edge_in_hse06_ev": 2.6, "below_conduction_edge_in_hse06_ev": 0.02, "above_valence_edge_in_r2scan_ev": 1.77, "notes_on_hse06": ["Here neither charge is the lowest anywhere in the gap."]}, {"charges": "+1/−1", "above_valence_edge_in_hse06_ev": 2.73, "below_conduction_edge_in_hse06_ev": -0.12, "above_valence_edge_in_r2scan_ev": 1.73, "notes_on_hse06": ["Here it lies above the conduction edge, so charge −1 is at best metastable."]}, {"charges": "0/−2", "above_valence_edge_in_hse06_ev": 2.66, "below_conduction_edge_in_hse06_ev": -0.05, "above_valence_edge_in_r2scan_ev": 1.69, "notes_on_hse06": ["Here it lies above the conduction edge, so charge −2 is at best metastable."]}], "vertical_levels": [{"from_charge": "+1", "to_charge": "+2", "above_valence_edge_in_hse06_ev": 0.84, "below_conduction_edge_in_hse06_ev": 1.78}, {"from_charge": "0", "to_charge": "+1", "above_valence_edge_in_hse06_ev": 0.89, "below_conduction_edge_in_hse06_ev": 1.73}, {"from_charge": "−1", "to_charge": "0", "above_valence_edge_in_hse06_ev": 0.95, "below_conduction_edge_in_hse06_ev": 1.66}, {"from_charge": "−2", "to_charge": "−1", "above_valence_edge_in_hse06_ev": 1.24, "below_conduction_edge_in_hse06_ev": 1.37}], "u_by_charge_in_hse06_ev": {"+1": 0.42, "0": -0.01, "−1": -0.12}, "states_in_hse06": [{"charge": "+2", "unpaired_electrons": 0, "carriers": "on or beside the defect", "lowest_of_the_charges_tried_at_fermi_levels": "below 2.32 eV", "formation_energy_in_r2scan_ev": 3.49, "correction_included_in_hse06_ev": 0.57, "bonds_of_the_added_C": "O at 1.24, Ga at 1.97, Ga at 2.00 Å", "new_bonds_between_anions": ["O55–C105 at 1.23 Å"], "unpaired_electrons_tried_in_either_method": [0, 2], "starts": {"HSE06": 1, "r²SCAN": 14}, "largest_force_ev_per_angstrom": 0.013, "relaxed_positions_of_atoms_that_moved_over_0.15_angstrom": {"Ga5": [7.08, 10.35, 11.07], "Ga6": [3.82, 0.95, 1.19], "Ga7": [6.6, 2.58, 2.66], "Ga10": [0.88, 7.54, 10.75], "Ga12": [11.12, 9.21, 8.17], "In18": [4.52, 4.52, 8.56], "In19": [1.65, 4.45, 0.25], "In21": [5.08, 1.09, 7.51], "In22": [3.21, 7.53, 8.51], "In25": [6.25, 7.34, 9.6], "In26": [9.83, 1.82, 0.14], "In27": [10.74, 1.41, 7.9], "In28": [7.79, 9.76, 7.95], "In30": [1.4, -0.91, 1.87], "O32": [6.68, 2.01, 6.36], "O35": [3.69, 6.23, 4.28], "O38": [8.48, 2.67, 9.72], "O39": [5.18, 3.44, 3.49], "O40": [0.26, 6.01, 1.09], "O41": [3.44, 1.17, 2.96], "O44": [9.68, 10.26, 8.87], "O46": [2.45, 6.62, 10.45], "O49": [5.88, 2.91, 8.65], "O50": [10.41, 3.48, 1.39], "O51": [3.62, 1.28, 5.94], "O53": [4.49, 8.35, 10.11], "O54": [4.19, 4.03, 6.46], "O55": [5.15, 9.59, 12.82], "O56": [5.23, 6.42, 7.77], "O58": [6.51, 7.91, 5.44], "O62": [7.46, 8.36, 0.05], "O63": [2.85, 2.48, 0.68], "O64": [7.25, 1.03, 3.37], "O66": [8.56, 0.05, 0.61], "O69": [2.58, 10.69, 0.54], "O70": [7.8, 7.62, 8.25], "O71": [9.7, 4.01, 4.4], "O72": [5.7, 9.87, 7.47], "O73": [5.94, 2.58, 0.91], "O74": [10.78, 0.86, 1.93], "O75": [0.07, 8.39, 6.42], "O76": [1.84, 8.96, 9.17], "O79": [3.71, 0.92, 9.04], "O81": [0.84, 10.67, 6.89], "O83": [3.44, 8.07, 6.42], "O84": [5.26, 5.61, 10.3], "O85": [6.9, 11.1, 9.41], "O86": [8.41, 10.01, 5.98], "O87": [10.82, 8.75, 1.06], "Zn90": [9.51, 9.32, 10.64], "Zn91": [3.38, 3.16, 2.67], "Zn92": [2.63, 2.94, 5.85], "Zn93": [7.29, 7.59, 1.89], "Zn95": [6.69, 2.06, 10.22], "Zn96": [2.71, 8.01, 4.25], "Zn97": [6.12, 10.27, 3.62], "Zn98": [5.66, 3.34, 5.41], "Zn99": [5.32, 5.53, 3.62], "Zn103": [3.38, 9.98, 9.92], "Zn104": [3.73, 5.98, 6.15], "C105": [5.34, 10.4, 1.2]}}, {"charge": "+1", "unpaired_electrons": 1, "carriers": "on or beside the defect", "lowest_of_the_charges_tried_at_fermi_levels": "above 2.32 eV", "formation_energy_in_r2scan_ev": 4.88, "correction_included_in_hse06_ev": 0.15, "bonds_of_the_added_C": "O at 1.32, Ga at 1.93, Ga at 1.96, Zn at 2.10 Å", "new_bonds_between_anions": ["O55–C105 at 1.33 Å"], "atoms_with_most_spin": [{"atom": "C105", "spin": 0.41}, {"atom": "O55", "spin": 0.3, "from_the_added_atom_angstrom": 1.3, "bonds": "C at 1.32, In at 2.23 Å"}, {"atom": "Zn97", "spin": 0.11, "from_the_added_atom_angstrom": 2.1, "bonds": "O at 1.88, O at 1.96, O at 2.03, C at 2.10 Å"}], "other_minima": [{"uncorrected_energy_over_this_in_hse06_ev": 0.76, "unpaired_electrons": 1}], "unpaired_electrons_tried_in_either_method": [1, 3], "starts": {"HSE06": 2, "r²SCAN": 17}, "largest_force_ev_per_angstrom": 0.028, "relaxed_positions_of_atoms_that_moved_over_0.15_angstrom": {"Ga5": [6.98, 10.29, 11.13], "Ga6": [3.86, 0.66, 1.19], "Ga9": [8.24, 8.52, 4.77], "Ga12": [11.06, 9.26, 8.17], "Ga13": [5.11, 8.92, 5.91], "In18": [4.63, 4.49, 8.55], "In20": [3.7, 6.98, 1.43], "In21": [5.09, 1.11, 7.47], "In22": [3.22, 7.6, 8.36], "In25": [6.24, 7.39, 9.58], "In28": [7.78, 9.76, 7.91], "In30": [1.4, -0.79, 1.96], "O32": [6.68, 2.05, 6.32], "O35": [3.7, 6.16, 4.24], "O41": [3.0, 1.0, 2.82], "O44": [9.62, 10.29, 8.9], "O46": [2.62, 6.87, 10.59], "O49": [5.96, 2.87, 8.65], "O51": [3.67, 1.28, 5.83], "O53": [4.61, 8.6, 9.48], "O54": [4.16, 3.95, 6.48], "O55": [5.04, 9.01, 12.39], "O56": [5.2, 6.34, 7.63], "O58": [6.52, 7.91, 5.37], "O62": [7.47, 8.32, 0.03], "O66": [8.49, 0.1, 0.59], "O69": [2.54, 10.58, 0.49], "O70": [7.78, 7.63, 8.21], "O72": [5.83, 10.03, 7.16], "O74": [10.74, 0.92, 1.91], "O75": [0.12, 8.39, 6.43], "O76": [1.8, 8.97, 9.14], "O78": [2.75, 3.88, 9.35], "O83": [3.48, 8.15, 6.27], "O84": [5.38, 5.61, 10.21], "O85": [6.84, 10.99, 9.42], "O86": [8.56, 9.98, 5.96], "O89": [2.28, 8.07, 2.46], "Zn90": [9.46, 9.35, 10.66], "Zn93": [7.24, 7.55, 1.88], "Zn95": [6.93, 1.96, 10.13], "Zn96": [2.52, 7.99, 4.46], "Zn97": [6.05, 10.32, 3.26], "Zn103": [3.38, 10.04, 9.82], "C105": [5.32, 10.09, 1.3]}}, {"charge": "0", "unpaired_electrons": 0, "carriers": "on or beside the defect", "formation_energy_in_r2scan_ev": 6.74, "bonds_of_the_added_C": "O at 1.50, Ga at 1.89, Ga at 1.97, Zn at 1.99 Å", "new_bonds_between_anions": ["O73–C105 at 1.50 Å"], "other_minima": [{"uncorrected_energy_over_this_in_hse06_ev": 1.02, "unpaired_electrons": 2}], "unpaired_electrons_tried_in_either_method": [0, 2], "starts": {"HSE06": 2, "r²SCAN": 22}, "largest_force_ev_per_angstrom": 0.023, "relaxed_positions_of_atoms_that_moved_over_0.15_angstrom": {"Ga1": [2.58, 2.11, 9.81], "Ga5": [6.25, 9.95, 11.13], "Ga6": [3.75, 0.82, 1.13], "Ga13": [5.13, 8.97, 5.85], "In18": [4.73, 4.32, 8.59], "In19": [1.78, 4.73, 0.11], "In20": [3.76, 6.99, 1.21], "In21": [5.11, 1.04, 7.54], "In23": [6.54, 4.92, 0.7], "O37": [2.28, 5.95, 7.33], "O41": [2.93, 1.07, 2.81], "O48": [5.76, 6.41, 1.99], "O53": [4.29, 8.8, 8.45], "O55": [4.95, 8.59, 11.0], "O58": [6.54, 7.88, 5.42], "O60": [4.67, 9.83, 4.27], "O62": [7.55, 8.54, 0.29], "O63": [3.01, 2.48, 0.56], "O68": [7.6, 4.02, 2.25], "O69": [2.65, 10.47, 0.51], "O71": [9.72, 4.02, 4.32], "O72": [6.03, 10.21, 6.83], "O73": [6.27, 1.8, 0.96], "O78": [2.76, 3.91, 9.21], "O83": [3.51, 8.12, 5.97], "O84": [5.25, 5.57, 10.27], "O85": [6.62, 10.76, 9.44], "O89": [2.49, 8.12, 2.38], "Zn95": [7.28, 1.54, 10.21], "Zn96": [2.63, 7.93, 4.28], "Zn97": [6.04, 10.46, 3.13], "Zn103": [3.4, 9.9, 9.8], "C105": [5.67, 11.28, 1.37]}}, {"charge": "−1", "unpaired_electrons": 1, "carriers": "on or beside the defect", "formation_energy_in_r2scan_ev": 8.34, "correction_included_in_hse06_ev": 0.12, "bonds_of_the_added_C": "Ga at 1.86, Ga at 1.90, Zn at 1.93 Å", "atoms_with_most_spin": [{"atom": "C105", "spin": 0.75}], "other_minima": [{"uncorrected_energy_over_this_in_hse06_ev": 0.45, "unpaired_electrons": 1, "carriers": "some trapped elsewhere in the film"}], "unpaired_electrons_tried_in_either_method": [1], "starts": {"HSE06": 2, "r²SCAN": 18}, "largest_force_ev_per_angstrom": 0.016, "relaxed_positions_of_atoms_that_moved_over_0.15_angstrom": {"O41": [3.0, 0.98, 2.77], "O63": [3.17, 2.45, 0.58], "O69": [2.69, 10.65, 0.37], "C105": [5.66, 10.85, 1.5]}}, {"charge": "−2", "unpaired_electrons": 0, "formation_energy_in_r2scan_ev": 10.11, "correction_included_in_hse06_ev": 0.43, "bonds_of_the_added_C": "Ga at 1.86, Zn at 1.92, Ga at 1.92, Ga at 1.99 Å", "other_minima": [{"uncorrected_energy_over_this_in_hse06_ev": 0.21, "unpaired_electrons": 0}], "unpaired_electrons_tried_in_either_method": [0], "starts": {"HSE06": 2, "r²SCAN": 8}, "largest_force_ev_per_angstrom": 0.018, "relaxed_positions_of_atoms_that_moved_over_0.15_angstrom": {"Ga3": [8.35, 5.01, 3.79], "Ga5": [6.27, 9.91, 11.24], "Ga6": [3.82, 0.7, 1.2], "Ga7": [6.33, 1.86, 2.24], "O39": [5.18, 3.13, 3.23], "O41": [2.87, 0.92, 2.83], "O45": [1.67, 9.86, 4.38], "O52": [10.07, 1.03, 4.53], "O60": [4.5, 9.67, 4.6], "O63": [3.14, 2.37, 0.64], "O64": [7.6, 1.35, 3.49], "O65": [8.88, 6.94, 5.46], "O68": [8.02, 4.17, 2.18], "O69": [2.62, 10.59, 0.4], "O73": [6.4, 2.74, 0.62], "O80": [8.42, 5.65, 10.8], "O83": [3.42, 7.84, 6.01], "Zn97": [5.75, 9.92, 3.25], "Zn98": [5.61, 3.25, 5.16], "Zn99": [5.32, 5.26, 3.44], "C105": [5.65, 10.98, 1.66]}}]}